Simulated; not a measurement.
{"formula": "RbKAgAs", "space_group": "Ama2", "property": "relaxed structure and formation energy", "method": {"name": "r²SCAN+rVV10", "program": "dft"}, "notes": ["A learned potential took the relaxation's first steps, and DFT finished it. No distortion of lower symmetry was looked for, except any that an order of spins or orbitals brings, so the crystal may be unstable against one.", "The hull is built from a list of measured and predicted phases of these elements, in the same method. Most of those were relaxed by a learned potential and then loosely by DFT, which in a few left the potential's cell as it was.", "In our tests the cohesive energies of 22 transition metals missed by 0.4 eV per atom on average, and a compound carries its elements' errors in proportion.", "The formation energy is relative to bcc Rb, bcc K, fcc Ag and grey As.", "The gap in r²SCAN+rVV10 is typically 20 to 30% too narrow, by our tests."], "caution": "Some of these results are doubtful; see the notes after them.", "values": {"formation_energy_eV_per_atom": -0.469, "energy_above_hull_meV_per_atom": 6, "cohesive_energy_eV_per_atom": 2.46, "band_gap_eV": 1.5, "gap_is_direct": false, "least_direct_gap_eV": 1.53, "density_g_per_cm3": 4.17, "volume_Å3_per_atom": 30.6, "magnetic_order": "none", "dimensions_of_bonding": 3, "is_polar": true, "nearest_neighbours_Å": {"Ag–As": 2.54, "K–As": 3.44, "Rb–K": 3.47}, "neighbours": {"Rb": "5 K at 3.47 to 4.31 Å, 4 As (1 at 3.48, 1 at 3.53 and 2 at 3.57 Å), 4 Ag (2 at 3.68 and 2 at 3.82 Å) and 2 Rb at 3.78 Å", "K": "4 As (1 at 3.44, 1 at 3.55 and 2 at 3.59 Å), 5 Rb at 3.47 to 4.31 Å, 4 Ag (2 at 3.65 and 2 at 3.86 Å) and 2 K at 3.79 Å", "Ag": "2 As at 2.54 Å (178° apart), 2 Ag at 3.03 Å, 2 K at 3.65 Å and 4 Rb (2 at 3.68 and 2 at 3.82 Å)", "As": "2 Ag at 2.54 Å (73° apart), 4 K (1 at 3.44, 1 at 3.55 and 2 at 3.59 Å) and 4 Rb (1 at 3.48, 1 at 3.53 and 2 at 3.57 Å)"}, "lowest_mixture_of_other_formulas": [{"formula": "K2AgAs", "space_group": "Cmcm", "share_of_atoms": 0.5, "formation_energy_eV_per_atom": -0.486, "structure_is_from": "the Materials Project"}, {"formula": "Rb2AgAs", "space_group": "Cmcm", "share_of_atoms": 0.5, "formation_energy_eV_per_atom": -0.463, "structure_is_by_analogy": true}], "energy_above_that_mixture_meV_per_atom": 6}, "structure": {"cell": {"a": 6.051, "b": 7.967, "c": 10.158}, "sites": [["Rb", "4b", 0.25, 0.142, 0], ["K", "4b", 0.25, 0.1434, 0.3415], ["Ag", "4a", 0, 0, 0.6728], ["As", "4b", 0.25, 0.2553, 0.6689]], "relaxed_in": "r²SCAN+rVV10", "before_relaxation": {"source": "a calculated one from the Open Quantum Materials Database", "space_group": "Ama2", "cell": {"a": 6.237, "b": 8.028, "c": 10.368}, "sites": [["Rb", "4b", 0.25, 0.1454, 0], ["K", "4b", 0.25, 0.1462, 0.3429], ["Ag", "4a", 0, 0, 0.6729], ["As", "4b", 0.25, 0.2537, 0.6686]]}}, "notes_on_the_results": {"notes": ["Another structure of this formula, one from OQMD in space group P2_1/m, lies 4 meV per atom below the crystal, which counts as a tie, and has nearly the same volume.", "No moments survive from a start with parallel spins.", "The band gap is indirect, from the zone-boundary point k = (0, 0, 1) to Γ. The least direct gap lies at Γ. Here k is in the reciprocal axes of the conventional cell."], "on_the_method": {"known_error": "On compounds with a large volume per atom in our tests, it missed measured formation enthalpies by 0.06 eV per atom and volumes by 1.7% on average. Its competing phases and elements may have used any of our builds. Put on one zero, their energies agreed within 0.13 meV per atom in nine of ten, but about one magnetic run in fifty ended in another state."}}, "run_times": {"relaxation_and_ground_state": ["The learned potential PET-MAD, first guess at the structure, which DFT may not use (8 atoms): 11 s on 4 vCPUs (AMD EPYC).", "r²SCAN+rVV10 single point, 2 runs (8 atoms): 16 s (150 k-points) and 26 s (36 k-points, spin-polarised) on 4 vCPUs (Intel Xeon).", "r²SCAN+rVV10 relaxation (8 atoms, 36 k-points, 5 steps): 16 s on 4 vCPUs (Intel Xeon).", "r²SCAN+rVV10 single point with band energies, 2 runs (8 atoms, 36 k-points): 9 s (bands at 8 k-points) and 20 s (bands at 71 k-points) on 4 vCPUs (Intel Xeon).", "Together these used 6.5 vCPU-minutes."]}}